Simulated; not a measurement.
{"material": "amorphous TiO₂", "defect": "interstitial Cu", "method": "These results are calculated by density functional theory, in the hybrid HSE06 unless a key names another functional. The film is modelled by 6 periodic cells, with no surface, which were chosen from 8 for a low energy and a wide gap. First the learned potential PET-MAD-S 1.6 quenched them from the melt at about 50 K/ps, with springs to keep hot anions from pairing. r²SCAN then aged each by keeping whichever of over 100 local disturbances lowered it, and r²SCAN+rVV10 relaxed it to zero stress. Plain r²SCAN then relaxed its atoms once more. Each site is a random hollow of a cell. The film only relaxes about the defect, and isn't melted or annealed with it, so an impurity that was there during growth may be bonded otherwise. The search can move the defect by a bond or more, and to another place at each charge. Our plane-wave PAW DFT code relaxed each charge at fixed volume and spin, first in r²SCAN (500 eV) from distorted starts and from the neighbouring charges' structures, and then in HSE06 (450 eV) from the best of those, at Γ. Spin–orbit coupling and zero-point motion are left out. Charged cells have Kumagai and Oba's correction, and vertical levels that of Gake et al., both in our own code, with the film's dielectric constants from perturbation theory in r²SCAN, at Γ in one to three of its cells.", "known_error": "In our tests, mostly on vacancies, H and main-group guests in oxides and nitrides, a site's thermodynamic level in HSE06 moved by 0.05 eV in VASP at the same structures (root mean square), by 0.2 in a cell four times as large, and by 0.2 with 60% more starts, which moved a mean of six sites by 0.1. Most hardly moved, and a few by 1 eV or more. Those starts moved HSE06's vertical levels by 0.4 eV, and formation energies in both HSE06 and r²SCAN by 0.2, apart from two sites in Si₃N₄. Where we compared them, HSE06's gaps of such cells lay from about 1.5 eV under measured ones (SiO₂ and AlN) to about 1 over (Nb₂O₅), so whether a level near an edge is in a real film's gap isn't settled.", "check_against_measurements": "In HSE06, eleven vertical levels in amorphous oxides were 0.9 eV from measured absorption, photoemission and detrapping energies (root mean square), which misses our bar of 0.6, though an absorption also has the attraction that these leave out. The error in a change was 1.2 eV, against 2.1 for predicting none. HSE06's thermodynamic levels in two silicate glasses failed against redox potentials in melts: under 80% of pairs were in order, and changes were worse than predicting none. A melt compensates each charge and these cells don't, and the errors follow the defect's charge, by about 1 eV for each unit.", "definitions": "A level is the Fermi level at which two relaxed charges are equal in energy, whatever barrier lies between them. A vertical level keeps the atoms of its first charge, and has no attraction between electron and hole. Each method's edges are its own highest filled and lowest empty levels of the same cell with nothing added. They can be tail states, and they and the film's own traps can lie on the miscoordinated atoms that a fast quench leaves. U is the level at which a charge gains an electron less that at which it loses one. It is given only at sites where every carrier is on or beside the defect, and the spin on the Cu changes in both steps with no bond between anions made or broken, so its mean needn't be the difference of the mean levels. A carrier counts as spread if under about half of it lies in a sphere of 15 atoms' volume. So small a cell can't hold a shallow, hydrogen-like state. A state with no unpaired electron is spin-restricted. Each method has its own state of each charge, which is the lowest that it found, except that one with a spread carrier has to be 0.7 eV lower to count, and one with a carrier trapped elsewhere 0.5 eV. Charges that weren't tried can be lower, as the film itself can trap further carriers. A bond is any contact within 0.45 Å of the covalent radii's sum that no third atom bridges at over 80°. Formation energies have the Fermi level at the method's own valence edge, and exchange atoms with fcc Cu. They leave out what the glass itself gained, where undoing the defect shows a gain. If the Cu held all the change, its formal valence would be the charge. An atom's spin or share is that in its Voronoi cell.", "charges_tried": ["+3", "+2", "+1", "0", "−1"], "site": "2 of 6", "place_angstrom": [0.67, 5.43, 9.07], "the_host_cells_atoms_by_number_of_bonds_in_r2scan": {"O": {"2": 16, "3": 46, "4": 10}, "Ti": {"5": 8, "6": 26, "7": 2}}, "structure_before_relaxing_made_from_the_r2scan_host": {"lattice_angstrom": [[10.793, -0.065, -0.27], [-0.067, 10.968, -0.284], [-0.276, -0.288, 10.715]], "positions_angstrom": {"O1": [7.68, 6.9, 1.8], "O2": [7.91, 8.21, 5.47], "O3": [10.62, 1.47, -0.19], "O4": [2.48, 8.18, 9.56], "O5": [7.06, 0.1, 5.81], "O6": [9.34, 9.24, 10.44], "O7": [0.48, 2.34, 2.52], "O8": [8.64, 2.74, 4.87], "O9": [9.69, 10.28, 5.7], "O10": [10.11, 0.92, 4.14], "O11": [2.57, 9.88, 7.36], "O12": [8.84, 8.46, 7.78], "O13": [8.07, 4.98, 10.7], "O14": [4.33, 8.24, 6.93], "O15": [4.32, 9.82, 9.29], "O16": [4.97, 2.05, 4.67], "O17": [9.86, 8.01, 3.84], "O18": [8.25, 10.81, 8.24], "O19": [2.88, 0.3, 4.16], "O20": [3.62, 3.24, 7.32], "O21": [2.43, 6.11, 8.13], "O22": [8.29, 9.58, 2.93], "O23": [10.29, 6.23, 5.7], "O24": [3.7, 8.66, 4.06], "O25": [3.19, 6.56, 1.28], "O26": [7.42, 1.4, 3.32], "O27": [0.3, 3.58, 5.52], "O28": [8.16, 3.48, 1.76], "O29": [2.38, 2.29, 10.95], "O30": [8.43, 4.74, 6.47], "O31": [6.6, 2.62, 6.76], "O32": [1.12, 6.57, 0.01], "O33": [5.7, 4.17, 8.3], "O34": [7.05, 7.51, 9.61], "O35": [1.03, 5.68, 3.93], "O36": [1.36, 1.11, 6.26], "O37": [6.39, 9.19, 7.71], "O38": [5.96, 7.65, 3.84], "O39": [5.81, 10.2, 2.46], "O40": [5.01, 2.38, 9.98], "O41": [9.69, 2.17, 7.36], "O42": [9.18, 0.67, 1.75], "O43": [7.97, 2.4, 9.58], "O44": [7.0, 10.34, -0.1], "O45": [4.77, 6.48, 9.31], "O46": [5.75, 0.61, 8.55], "O47": [2.72, 3.16, 4.46], "O48": [0.59, 8.34, 7.14], "O49": [8.39, 5.83, 3.86], "O50": [1.73, 4.38, 1.92], "O51": [5.93, 4.85, 0.42], "O52": [4.22, 0.58, 0.74], "O53": [0.42, 10.17, 2.49], "O54": [2.4, 7.18, 5.72], "O55": [1.58, -0.3, 0.36], "O56": [0.13, 0.1, 8.54], "O57": [4.55, 3.57, 2.22], "O58": [5.46, 7.79, 1.02], "O59": [10.3, 5.99, 1.4], "O60": [1.02, 9.45, 4.84], "O61": [9.71, 6.04, 8.53], "O62": [3.93, 5.65, 4.1], "O63": [3.25, 9.34, 1.69], "O64": [4.84, 5.87, 6.65], "O65": [3.21, 4.57, 9.9], "O66": [4.19, 0.79, 6.79], "O67": [9.92, 4.03, 3.16], "O68": [1.45, 7.81, 3.03], "O69": [10.62, 3.69, 10.07], "O70": [6.11, 4.32, 4.86], "O71": [7.11, 6.44, 7.26], "O72": [6.73, 1.64, 0.95], "Ti73": [6.8, 1.71, 5.08], "Ti74": [9.37, 1.26, 8.88], "Ti75": [3.12, 1.49, 5.43], "Ti76": [2.88, 6.72, -0.52], "Ti77": [1.0, 2.9, 0.78], "Ti78": [0.69, 7.38, 4.84], "Ti79": [9.46, 4.66, 4.98], "Ti80": [4.55, 10.14, 7.52], "Ti81": [5.34, 11.38, 10.14], "Ti82": [0.75, 10.3, 6.89], "Ti83": [3.88, 4.9, 8.06], "Ti84": [4.17, 7.09, 5.09], "Ti85": [10.0, 9.93, 3.7], "Ti86": [7.85, 7.73, 3.62], "Ti87": [5.73, 7.37, 8.01], "Ti88": [4.15, 3.65, 0.41], "Ti89": [9.19, 2.19, 3.0], "Ti90": [4.51, 3.84, 3.96], "Ti91": [1.5, 6.31, 1.97], "Ti92": [8.02, 9.75, 6.44], "Ti93": [6.54, 4.63, 6.6], "Ti94": [3.15, 10.07, -0.01], "Ti95": [9.02, 6.75, 7.08], "Ti96": [10.62, 10.78, 0.53], "Ti97": [1.13, 3.84, 3.64], "Ti98": [7.22, 3.37, 0.14], "Ti99": [9.9, 5.3, 10.18], "Ti100": [4.94, 8.68, 2.54], "Ti101": [7.38, 0.04, 2.01], "Ti102": [5.18, 2.3, 7.91], "Ti103": [2.29, 7.95, 7.55], "Ti104": [6.54, 6.63, 0.21], "Ti105": [10.45, 1.89, 5.76], "Ti106": [2.18, 9.62, 3.31], "Ti107": [7.88, 9.18, 9.34], "Ti108": [8.73, 5.3, 2.02], "Cu109": [0.67, 5.43, 9.07]}}, "gap_in_hse06_ev": 4.27, "gap_in_r2scan_ev": 3.01, "levels": [{"charges": "+3/+2", "above_valence_edge_in_hse06_ev": 0.85, "below_conduction_edge_in_hse06_ev": 3.42, "above_valence_edge_in_r2scan_ev": 0.58}, {"charges": "+2/+1", "above_valence_edge_in_hse06_ev": 2.77, "below_conduction_edge_in_hse06_ev": 1.5, "above_valence_edge_in_r2scan_ev": 1.93}, {"charges": "+1/0", "above_valence_edge_in_hse06_ev": 3.49, "below_conduction_edge_in_hse06_ev": 0.78, "above_valence_edge_in_r2scan_ev": 2.75, "notes_on_hse06": ["Here a carrier lies mainly on the film's atoms beyond the defect's first neighbours at charge 0, in a trap that the film has anyway or that the defect made."]}, {"charges": "0/−1", "above_valence_edge_in_hse06_ev": 3.68, "below_conduction_edge_in_hse06_ev": 0.59, "above_valence_edge_in_r2scan_ev": 2.99, "notes_on_hse06": ["Here a carrier lies mainly on the film's atoms beyond the defect's first neighbours at charge 0 and −1, in a trap that the film has anyway or that the defect made."]}], "vertical_levels": [{"from_charge": "+3", "to_charge": "+2", "above_valence_edge_in_hse06_ev": 1.98, "below_conduction_edge_in_hse06_ev": 2.29}, {"from_charge": "+2", "to_charge": "+3", "above_valence_edge_in_hse06_ev": -0.28, "below_conduction_edge_in_hse06_ev": 4.55, "notes_on_hse06": ["Here it lies within the valence band."]}, {"from_charge": "+2", "to_charge": "+1", "above_valence_edge_in_hse06_ev": 3.82, "below_conduction_edge_in_hse06_ev": 0.46}, {"from_charge": "+1", "to_charge": "+2", "above_valence_edge_in_hse06_ev": 0.86, "below_conduction_edge_in_hse06_ev": 3.41}], "u_by_charge_in_hse06_ev": {"+2": 1.91}, "states_in_hse06": [{"charge": "+3", "unpaired_electrons": 2, "carriers": "on or beside the defect", "lowest_of_the_charges_tried_at_fermi_levels": "below 0.85 eV", "formation_energy_in_r2scan_ev": -4.18, "correction_included_in_hse06_ev": 0.94, "bonds_of_the_added_Cu": "O at 1.92, O at 1.95, O at 1.97, O at 1.99, O at 2.07 Å", "atoms_with_most_spin": [{"atom": "Cu109", "spin": 0.9}, {"atom": "O56", "spin": 0.57, "from_the_added_atom_angstrom": 2.0, "bonds": "Ti at 1.85, Cu at 1.99, Ti at 2.41 Å"}, {"atom": "O48", "spin": 0.14, "from_the_added_atom_angstrom": 1.9, "bonds": "Ti at 1.83, Cu at 1.92, Ti at 2.05 Å"}, {"atom": "O12", "spin": 0.13, "from_the_added_atom_angstrom": 2.0, "bonds": "Ti at 1.97, Cu at 1.97, Ti at 2.07, Ti at 2.11 Å"}], "other_minima": [{"uncorrected_energy_over_this_in_hse06_ev": 0.27, "unpaired_electrons": 0}], "unpaired_electrons_tried_in_either_method": [0, 2], "starts": {"HSE06": 2, "r²SCAN": 23}, "largest_force_ev_per_angstrom": 0.021, "relaxed_positions_of_atoms_that_moved_over_0.15_angstrom": {"O6": [9.33, 9.36, 10.31], "O11": [2.67, 9.9, 7.21], "O12": [8.96, 8.53, 7.86], "O48": [0.67, 8.51, 7.54], "O52": [4.04, 0.59, 0.69], "O55": [1.38, -0.69, 0.1], "O56": [0.21, -0.04, 8.48], "Ti74": [9.24, 1.37, 8.94], "Ti75": [3.25, 1.48, 5.35], "Ti78": [0.69, 7.31, 4.69], "Ti82": [0.97, 10.33, 6.65], "Ti107": [7.63, 9.26, 9.32], "Cu109": [-0.23, 9.19, 9.1]}}, {"charge": "+2", "unpaired_electrons": 1, "carriers": "on or beside the defect", "lowest_of_the_charges_tried_at_fermi_levels": "above 0.85 eV and below 2.77 eV", "formation_energy_in_r2scan_ev": -3.6, "correction_included_in_hse06_ev": 0.57, "bonds_of_the_added_Cu": "O at 1.93, O at 1.93, O at 1.98, O at 2.19, O at 2.27 Å", "atoms_with_most_spin": [{"atom": "Cu109", "spin": 0.74}], "other_minima": [{"uncorrected_energy_over_this_in_hse06_ev": 0.43, "unpaired_electrons": 1}], "unpaired_electrons_tried_in_either_method": [1], "starts": {"HSE06": 2, "r²SCAN": 15}, "largest_force_ev_per_angstrom": 0.039, "relaxed_positions_of_atoms_that_moved_over_0.15_angstrom": {"O48": [0.65, 8.48, 7.52], "O52": [4.06, 0.6, 0.7], "O55": [1.41, -0.68, 0.16], "Ti78": [0.67, 7.33, 4.69], "Ti82": [0.86, 10.39, 6.83], "Ti107": [7.64, 9.24, 9.32], "Cu109": [-0.26, 9.05, 9.13]}}, {"charge": "+1", "unpaired_electrons": 0, "carriers": "on or beside the defect", "lowest_of_the_charges_tried_at_fermi_levels": "above 2.77 eV and below 3.49 eV", "formation_energy_in_r2scan_ev": -1.67, "correction_included_in_hse06_ev": 0.25, "bonds_of_the_added_Cu": "O at 1.92, O at 1.97 Å", "other_minima": [{"uncorrected_energy_over_this_in_hse06_ev": 0.06, "unpaired_electrons": 0}], "unpaired_electrons_tried_in_either_method": [0, 2], "starts": {"HSE06": 2, "r²SCAN": 16}, "largest_force_ev_per_angstrom": 0.033, "relaxed_positions_of_atoms_that_moved_over_0.15_angstrom": {"O27": [0.33, 3.73, 5.68], "O48": [0.59, 8.42, 7.3], "Ti84": [4.02, 7.09, 5.15], "Cu109": [1.25, 4.9, 6.96]}}, {"charge": "0", "unpaired_electrons": 1, "carriers": "some trapped elsewhere in the film", "lowest_of_the_charges_tried_at_fermi_levels": "above 3.49 eV and below 3.68 eV", "formation_energy_in_r2scan_ev": 1.08, "bonds_of_the_added_Cu": "O at 1.91, O at 1.95 Å", "atoms_with_most_spin": [{"atom": "Ti97", "spin": 0.69, "from_the_added_atom_angstrom": 3.5, "bonds": "O at 1.94, O at 1.96, O at 1.98, O at 2.02, O at 2.04, O at 2.19 Å"}], "other_minima": [{"uncorrected_energy_over_this_in_hse06_ev": 0.09, "unpaired_electrons": 1}], "unpaired_electrons_tried_in_either_method": [1], "starts": {"HSE06": 3, "r²SCAN": 19}, "largest_force_ev_per_angstrom": 0.05, "relaxed_positions_of_atoms_that_moved_over_0.15_angstrom": {"O8": [8.78, 2.8, 4.88], "O27": [0.35, 3.79, 5.71], "O48": [0.6, 8.44, 7.35], "Ti78": [0.66, 7.36, 4.67], "Ti84": [4.01, 7.09, 5.16], "Cu109": [1.26, 4.94, 6.99]}}, {"charge": "−1", "unpaired_electrons": 2, "carriers": "some trapped elsewhere in the film", "lowest_of_the_charges_tried_at_fermi_levels": "above 3.68 eV", "formation_energy_in_r2scan_ev": 4.07, "correction_included_in_hse06_ev": -0.17, "bonds_of_the_added_Cu": "O at 1.90, O at 1.94 Å", "atoms_with_most_spin": [{"atom": "Ti86", "spin": 0.82, "from_the_added_atom_angstrom": 6.0, "bonds": "O at 1.98, O at 2.04, O at 2.05, O at 2.07, O at 2.07, O at 2.10 Å"}, {"atom": "Ti97", "spin": 0.73, "from_the_added_atom_angstrom": 3.5, "bonds": "O at 1.95, O at 1.96, O at 1.98, O at 2.01, O at 2.05, O at 2.19 Å"}], "other_minima": [{"uncorrected_energy_over_this_in_hse06_ev": 0.13, "unpaired_electrons": 2}, {"uncorrected_energy_over_this_in_hse06_ev": 0.15, "unpaired_electrons": 0}], "unpaired_electrons_tried_in_either_method": [0, 2], "starts": {"HSE06": 5, "r²SCAN": 25}, "largest_force_ev_per_angstrom": 0.025, "relaxed_positions_of_atoms_that_moved_over_0.15_angstrom": {"O27": [0.34, 3.77, 5.7], "O38": [5.8, 7.61, 3.95], "O48": [0.61, 8.43, 7.29], "Cu109": [1.26, 4.93, 6.95]}}]}